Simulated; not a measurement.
{"material": "amorphous SiO₂/largely crystalline HfO₂ with an oxide layer of 75% Pm and 25% Mg", "family": "dipole layers between amorphous silica and largely crystalline hafnia", "design": {"dopant": "Pm", "codopant": "Mg", "share": 25}, "added_cations_1e14_per_cm2": {"Mg": 1.81, "Pm": 5.44}, "method": "Learned potentials made this structure. NEP89 quenched the two films, and PET-MAD relaxed them, and then, with every mass set to 25 u, melted the middle of the stack at 5000 K, held it at 3200 K for 4.5 ps, cooled it to 1400 K in 9 ps and then to 100 K, and relaxed it. r²SCAN in our DFT code at 500 eV (PAW, Γ point, dipole correction) then relaxed it for up to 12 steps, towards 0.12 eV/Å. Atoms tagged 0 stayed where the potentials put them, and those tagged 2 moved as one body. The undoped stacks' and crystalline oxides' values were calculated beforehand in our DFT code, with the same PAW files. A threshold shift is the vacuum step of a blank, which is the same stack with a layer of HfO₂, less this stack's. The learned potential is poor for open 4f shells, so it melted La in place of Pm, and only the DFT relaxation tells the two apart. There Pm is trivalent, with its 4f electrons held in the core, so their levels are left out of the gap.", "check_against_measurements": "This method missed its check: for six elements, differences between mean shifts were 0.32 V off, where 0.25 was allowed and predicting no change gives 0.44. That supports a large change's direction, and not its size. The other quantities are unchecked. No measured shift was compared for Pm.", "limits": "There is no silicon channel, gate metal or fixed charge, and the layer was put at the interface by hand. The potentials have no explicit long-range electrostatics. PET-MAD's energies favour large dipoles more than r²SCAN's do, so it probably exaggerates differences between layers. The slab's free faces can set its gap. The melt's height is fixed by an assumed volume for each oxide, which the added thickness mostly repeats.", "note": "This is one small glass. Its step scatters from glass to glass by 0.6 to 1.2 V, depending on the layer, so only the mean of many is a prediction. A state's shares are as our DFT code divides it among the atoms, and another division would give other shares.", "caution": "Some of these results are doubtful; see the notes after them.", "zero_of_the_shifts": "The blank only adds HfO₂ to HfO₂, which should shift nothing, yet its vacuum step lies 0.26 ± 0.05 V from that of the stack with no layer, for an unknown cause. So the zero of these shifts is unsure by about that much, and those from the blank were mostly more negative than the measured ones.", "threshold_shift_of_all_cells_V": {"mean": -0.619, "standard_error": 0.078, "cells": 128, "mean_from_the_stack_with_no_layer": -0.355}, "r2SCAN": {"vacuum_step_hafnia_less_silica_eV": -1.986, "slab_gap_eV": 3.679, "highest_filled_state_shares": {"O": 0.96, "Si": 0.04, "Hf": 0.0, "Mg": 0.0, "Pm": 0.0}, "lowest_empty_state_shares": {"O": 0.49, "Si": 0.0, "Hf": 0.43, "Mg": 0.0, "Pm": 0.08}, "threshold_shift_V": 0.931, "largest_force_left_eV_per_angstrom": 0.053, "dopants": {"Mg": {"effective_coordination_number": 4.23, "oxygen_bond_angstrom": 1.988, "share_of_its_oxygens_on_Si": 0.44, "share_of_its_oxygens_on_Hf": 0.89}, "Pm": {"effective_coordination_number": 5.49, "oxygen_bond_angstrom": 2.386, "share_of_its_oxygens_on_Si": 0.43, "share_of_its_oxygens_on_Hf": 0.71}}, "Si_O_Si_bridges": 41, "oxygens_on_one_Si": 15, "O_O_bonds": 0}, "structure_from_the_learned_potentials": {"cell_angstrom": [10.5, 10.5, 29.0], "elements": "O Si O O O Si Si Si Si O O Si O O Si O O Si O O O Si O O O O O Si Si Si O O O O O Si O Si O Si O O O Si Si O O O Si Si O O Si O Si O O O O O O Si O O Si O O O O O O Si Hf O O Hf O Hf O Hf O O Hf O Hf O O O O O Hf Hf Hf O O Hf O O O Hf O Hf O Hf O O O O Hf Hf Hf Hf O Hf O O O Hf O O O O O Hf O Hf O O O O Hf O O O O Hf O O O O O Hf O O O Mg O O Mg Pm O O Pm O Pm Pm Pm O Pm O O O O", "tags": "0001011010000111101011011110001101000101110000011001111010000110010101112222112111222211111122212211222211112211122221122121221111122111212222111111111111111111111", "positions_angstrom": [[9.705, 2.914, 5.264], [5.353, 4.503, 6.674], [2.316, 9.972, 5.788], [6.8, 3.29, 10.246], [0.91, 6.389, 7.604], [5.198, 6.164, 15.151], [3.106, 0.533, 14.092], [0.956, 6.766, 6.005], [1.186, 7.393, 11.667], [6.154, 0.969, 7.87], [7.594, 1.298, 5.702], [10.492, 2.656, 8.414], [0.578, 3.699, 7.318], [6.232, 7.437, 10.218], [5.347, 3.535, 9.578], [1.56, 7.2, 10.069], [2.139, 10.318, 10.234], [9.18, 1.547, 6.04], [3.373, 0.454, 12.507], [6.654, 5.392, 6.295], [2.693, 2.363, 10.927], [3.198, 0.821, 10.954], [1.204, 1.643, 8.792], [0.301, 8.744, 11.705], [3.935, 5.131, 15.377], [4.631, 0.022, 10.366], [8.644, 3.875, 11.814], [7.882, 5.614, 7.3], [3.874, 9.891, 6.325], [2.011, 6.292, 8.79], [0.226, 6.327, 12.478], [8.254, 5.824, 10.481], [5.508, 2.968, 6.157], [2.491, 4.52, 12.376], [10.183, 0.298, 5.691], [0.75, 9.684, 6.254], [4.953, 0.424, 5.622], [7.705, 7.158, 9.619], [9.308, 1.839, 7.639], [2.868, 4.03, 10.905], [10.022, 0.068, 10.053], [4.48, 4.266, 10.748], [0.666, 5.363, 5.182], [6.073, 1.426, 6.304], [3.725, 6.947, 6.487], [9.153, 5.271, 6.456], [5.13, 4.514, 8.296], [2.208, 4.813, 9.578], [8.229, 2.848, 13.003], [10.303, 4.247, 5.997], [4.221, 5.457, 6.03], [9.71, 3.406, 9.625], [0.909, 0.117, 9.216], [8.568, 9.831, 12.219], [8.256, 4.131, 10.07], [3.804, 10.355, 7.889], [7.336, 1.595, 12.4], [2.442, 7.147, 5.551], [4.506, 8.368, 6.25], [0.769, 9.697, 7.887], [0.193, 8.203, 5.788], [7.369, 0.082, 12.96], [3.547, 1.989, 14.782], [7.91, 7.113, 7.951], [4.909, 0.551, 8.839], [2.552, 7.566, 12.502], [7.689, 4.542, 8.522], [4.572, 2.14, 9.198], [3.37, 6.848, 8.084], [1.604, 0.191, 14.545], [8.709, 8.333, 10.089], [9.507, 9.369, 11.007], [0.928, 6.526, 23.38], [0.92, 2.524, 21.812], [0.928, 5.05, 21.996], [4.426, 1.272, 23.392], [8.264, 3.528, 17.934], [4.09, 1.862, 17.001], [2.678, 5.376, 23.812], [9.654, 4.935, 18.594], [5.724, 0.23, 16.594], [6.144, 6.461, 19.677], [6.176, 3.936, 22.286], [6.178, 0.124, 23.818], [0.924, 1.269, 23.392], [7.924, 10.303, 21.998], [9.519, 9.058, 20.148], [0.698, 4.761, 17.518], [2.341, 0.69, 17.228], [7.452, 0.233, 14.578], [2.614, 5.247, 17.102], [6.259, 4.824, 18.206], [7.926, 6.525, 23.382], [4.423, 7.773, 21.804], [0.926, 10.304, 21.99], [8.145, 2.469, 19.73], [2.675, 2.566, 23.766], [7.921, 2.526, 21.806], [9.433, 5.912, 14.998], [6.022, 9.276, 15.056], [6.179, 7.816, 23.76], [7.925, 1.274, 23.39], [4.427, 10.301, 22.003], [2.676, 3.934, 22.29], [9.643, 3.805, 20.205], [0.609, 9.234, 18.105], [6.522, 3.724, 19.961], [2.845, 3.29, 17.48], [6.176, 9.187, 22.288], [9.675, 9.19, 22.276], [5.808, 10.164, 18.585], [0.773, 5.848, 14.381], [6.197, 8.973, 20.187], [4.427, 6.52, 23.387], [2.67, 7.818, 23.757], [9.668, 2.57, 23.768], [7.922, 7.775, 21.797], [0.866, 7.955, 19.658], [1.48, 4.124, 14.944], [9.677, 5.381, 23.81], [4.425, 5.049, 21.997], [7.764, 8.831, 18.017], [9.676, 7.821, 23.747], [4.293, 7.307, 19.532], [4.423, 2.522, 21.807], [2.675, 9.187, 22.282], [5.664, 3.114, 17.167], [5.567, 6.278, 13.538], [2.293, 6.781, 18.806], [4.447, 8.651, 18.15], [7.868, 7.602, 19.639], [9.677, 0.126, 23.808], [6.176, 5.374, 23.81], [4.35, 5.6, 18.223], [2.545, 9.113, 20.182], [9.297, 10.274, 18.279], [2.672, 0.124, 23.811], [6.405, 5.627, 16.131], [7.926, 5.053, 21.995], [0.928, 7.775, 21.793], [6.173, 2.567, 23.761], [9.674, 3.938, 22.291], [7.469, 0.831, 18.824], [10.032, 1.263, 19.4], [1.748, 6.807, 15.84], [8.043, 6.765, 16.206], [7.431, 7.937, 14.856], [6.055, 9.574, 12.929], [3.231, 3.863, 14.03], [4.698, 7.904, 11.82], [9.391, 2.335, 14.029], [8.032, 6.102, 18.063], [1.902, 0.899, 19.503], [7.301, 3.767, 13.995], [7.939, 5.953, 13.089], [7.522, 2.191, 15.937], [0.667, 2.0, 15.612], [9.4, 0.903, 16.661], [2.606, 8.905, 16.425], [4.011, 9.873, 14.736], [4.392, 1.024, 18.862], [9.833, 6.603, 19.706], [4.752, 7.662, 15.631]]}, "structure_after_r2SCAN": {"cell_angstrom": [10.5, 10.5, 29.0], "elements": "O Si O O O Si Si Si Si O O Si O O Si O O Si O O O Si O O O O O Si Si Si O O O O O Si O Si O Si O O O Si Si O O O Si Si O O Si O Si O O O O O O Si O O Si O O O O O O Si Hf O O Hf O Hf O Hf O O Hf O Hf O O O O O Hf Hf Hf O O Hf O O O Hf O Hf O Hf O O O O Hf Hf Hf Hf O Hf O O O Hf O O O O O Hf O Hf O O O O Hf O O O O Hf O O O O O Hf O O O Mg O O Mg Pm O O Pm O Pm Pm Pm O Pm O O O O", "tags": "0001011010000111101011011110001101000101110000011001111010000110010101112222112111222211111122212211222211112211122221122121221111122111212222111111111111111111111", "positions_angstrom": [[9.705, 2.914, 5.264], [5.353, 4.503, 6.674], [2.316, 9.972, 5.788], [6.773, 3.326, 10.261], [0.91, 6.389, 7.604], [5.253, 6.115, 14.844], [3.139, 0.452, 13.979], [0.956, 6.766, 6.005], [1.296, 7.468, 11.616], [6.154, 0.969, 7.87], [7.594, 1.298, 5.702], [10.492, 2.656, 8.414], [0.578, 3.699, 7.318], [6.377, 7.636, 10.183], [5.317, 3.544, 9.592], [1.553, 7.235, 10.014], [2.18, 10.323, 10.175], [9.18, 1.547, 6.04], [3.456, 0.398, 12.424], [6.654, 5.392, 6.295], [2.667, 2.349, 10.967], [3.232, 0.818, 10.895], [1.204, 1.643, 8.792], [0.45, 8.846, 11.718], [4.036, 5.04, 15.088], [4.676, -0.017, 10.344], [8.675, 3.872, 11.772], [7.882, 5.614, 7.3], [3.874, 9.891, 6.325], [2.011, 6.292, 8.79], [0.301, 6.412, 12.379], [8.204, 5.822, 10.504], [5.508, 2.968, 6.157], [2.343, 4.539, 12.311], [10.183, 0.298, 5.691], [0.75, 9.684, 6.254], [4.953, 0.424, 5.622], [7.805, 7.193, 9.611], [9.308, 1.839, 7.639], [2.8, 4.022, 10.867], [10.045, 0.082, 10.06], [4.418, 4.245, 10.758], [0.666, 5.363, 5.182], [6.073, 1.426, 6.304], [3.725, 6.947, 6.487], [9.153, 5.271, 6.456], [5.13, 4.514, 8.296], [2.181, 4.801, 9.538], [8.275, 2.759, 12.875], [10.303, 4.247, 5.997], [4.221, 5.457, 6.03], [9.709, 3.416, 9.615], [0.92, 0.118, 9.203], [8.534, 9.609, 12.1], [8.25, 4.144, 10.056], [3.804, 10.355, 7.889], [7.49, 1.486, 12.182], [2.442, 7.147, 5.551], [4.506, 8.368, 6.25], [0.769, 9.697, 7.887], [0.193, 8.203, 5.788], [7.42, 0.0, 12.801], [3.482, 1.944, 14.623], [7.91, 7.113, 7.951], [4.909, 0.551, 8.839], [2.721, 7.613, 12.332], [7.689, 4.542, 8.522], [4.543, 2.127, 9.237], [3.37, 6.848, 8.084], [1.649, 0.007, 14.374], [9.006, 8.207, 9.988], [9.62, 9.311, 10.964], [1.112, 6.37, 22.962], [1.104, 2.368, 21.394], [1.112, 4.893, 21.578], [4.61, 1.116, 22.974], [8.424, 3.334, 17.542], [4.096, 1.852, 16.754], [2.862, 5.219, 23.394], [9.745, 4.796, 18.214], [5.895, 0.258, 16.409], [6.272, 6.356, 19.329], [6.36, 3.779, 21.868], [6.362, -0.033, 23.4], [1.108, 1.112, 22.974], [8.108, 10.146, 21.58], [9.69, 8.925, 19.748], [0.814, 4.772, 17.214], [2.358, 0.655, 16.952], [7.54, 0.158, 14.406], [2.715, 5.174, 16.769], [6.342, 4.714, 17.857], [8.111, 6.368, 22.965], [4.607, 7.616, 21.386], [1.11, 10.148, 21.572], [8.332, 2.299, 19.33], [2.859, 2.409, 23.348], [8.105, 2.369, 21.388], [9.441, 5.815, 14.821], [6.084, 9.232, 14.913], [6.363, 7.659, 23.342], [8.11, 1.117, 22.972], [4.611, 10.144, 21.585], [2.86, 3.777, 21.872], [9.816, 3.654, 19.805], [0.756, 9.1, 17.695], [6.691, 3.574, 19.578], [2.96, 3.27, 17.389], [6.36, 9.031, 21.87], [9.859, 9.033, 21.858], [5.799, 10.198, 18.339], [0.784, 5.674, 14.178], [6.366, 8.845, 19.761], [4.611, 6.364, 22.969], [2.854, 7.662, 23.339], [9.853, 2.413, 23.35], [8.106, 7.619, 21.379], [1.004, 7.817, 19.243], [1.572, 3.984, 14.867], [9.861, 5.224, 23.392], [4.61, 4.892, 21.579], [8.061, 8.547, 17.516], [9.861, 7.664, 23.329], [4.463, 7.253, 19.118], [4.607, 2.365, 21.389], [2.859, 9.03, 21.864], [5.741, 3.034, 16.827], [5.634, 6.211, 13.237], [2.458, 6.777, 18.311], [4.603, 8.628, 17.733], [8.017, 7.449, 19.237], [9.862, -0.031, 23.39], [6.36, 5.217, 23.393], [4.476, 5.534, 17.894], [2.7, 8.995, 19.772], [9.43, 10.11, 17.884], [2.856, -0.033, 23.393], [6.479, 5.638, 15.825], [8.11, 4.896, 21.577], [1.112, 7.618, 21.376], [6.357, 2.41, 23.343], [9.858, 3.781, 21.873], [7.613, 0.614, 18.531], [10.164, 1.101, 19.04], [1.815, 6.74, 15.483], [8.12, 6.861, 16.013], [7.43, 7.86, 14.545], [6.025, 9.612, 12.823], [3.253, 3.775, 13.827], [4.834, 7.972, 11.731], [9.462, 2.283, 13.881], [8.112, 5.917, 17.756], [1.953, 0.733, 19.163], [7.278, 3.571, 13.886], [7.918, 5.818, 13.043], [7.593, 2.062, 15.715], [0.719, 1.833, 15.312], [9.503, 0.817, 16.356], [2.656, 8.78, 16.146], [4.099, 9.922, 14.734], [4.379, 0.991, 18.629], [9.981, 6.47, 19.313], [4.741, 7.603, 15.27]]}, "notes_on_the_results": {"known_limit": "Where our DFT code holds a lanthanide's 4f shell in the core, it uses pslibrary's PAW files with an added f projector. That projector was set by agreement with VASP, so a repeat in VASP isn't wholly independent. "}, "run_times": ["melt and quench of 2 cells with the learned potential PET-MAD, 64 runs (163 atoms): 2,687 to 6,973 s each on 4 vCPUs (AMD EPYC, Intel Xeon).", "r²SCAN relaxation in our DFT code, 128 runs (163 atoms): 160 to 1,145 s each on 16 vCPUs (AMD EPYC, Intel Xeon).", "HSE06 single point in our DFT code, 4 runs (163 atoms): 549 to 961 s each on 16 vCPUs (AMD EPYC, Intel Xeon)."]}